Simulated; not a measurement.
{"series": "Splitting the dimer of Zn(OEt)Z, in the gas", "what_changes": "the ligand Z", "about": "These values are gathered from the members' own records, and the series may have further members that aren't given here. A pair of members is compared in the methods that have both. The methods disagree on it if two put it in opposite orders, each by more than any stated margin, and it's otherwise too close to tell if one is within that margin. Signs are counted likewise. A percentage is null where the mean size is within the margin. Agreement between methods doesn't show that they're right.", "quantities": [{"quantity": "the reaction's enthalpy at 298 K, in kJ/mol", "methods_and_checks": ["Single points, in Gaussian bases, on PBE0-D3(BJ) structures, with shared vibrational and spin–orbit terms. CCSD(T) is in a triple-zeta basis, with MP2's correction to quadruple zeta. A member may never have been made. The check that follows covers only the members that are marked as within it. On 20 measured enthalpies of splitting dimers (halides of Li, Na, K, Al, Ga, In, Sn and Fe, and Al2Me6), ωB97M-V is off by a mean of 5 kJ/mol (3.1%), and passes the marks that were set beforehand."], "members": [{"member": "ZnH(OEt) (Z = H)", "note": "The dimer is bridged by 2 OEt.", "ωB97M-V": 165.5, "PBE0-D3(BJ)": 159.9, "r²SCAN-D4": 163.7, "ωB97M(2)": 169.4, "CCSD(T)": 184.1}, {"member": "ZnMe(OEt) (Z = Me)", "note": "The dimer is bridged by 2 OEt.", "ωB97M-V": 154.1, "PBE0-D3(BJ)": 147.9, "r²SCAN-D4": 149.3, "ωB97M(2)": 156.4, "CCSD(T)": 170.4}, {"member": "ZnCl(OEt) (Z = Cl)", "note": "The dimer is bridged by 2 OEt.", "ωB97M-V": 188.4, "PBE0-D3(BJ)": 182.4, "r²SCAN-D4": 183.2, "ωB97M(2)": 191.7, "CCSD(T)": 206.3}, {"member": "Zn(OEt)2 (Z = OEt, ethoxo)", "note": "The dimer is bridged by 2 OEt.", "ωB97M-V": 172.0, "PBE0-D3(BJ)": 165.0, "r²SCAN-D4": 163.3, "ωB97M(2)": 173.1, "CCSD(T)": 190.1}], "agreement": {"margin": 4.0, "all methods": {"on_each_member's_sign": {"agree": 4, "disagree": 0}, "on_each_pair's_order": {"agree": 5, "disagree": 0, "too_close_to_tell": 1}}, "PBE0-D3(BJ) against ωB97M-V": {"on_each_member's_sign": {"agree": 4, "disagree": 0}, "on_each_pair's_order": {"agree": 6, "disagree": 0}, "mean_difference": -6.2, "mean_absolute_difference_as_percent_of_the_mean_size": 3.6, "mean_absolute_difference_in_changes_between_members_as_percent_of_their_mean_size": 4.0}, "r²SCAN-D4 against ωB97M-V": {"on_each_member's_sign": {"agree": 4, "disagree": 0}, "on_each_pair's_order": {"agree": 5, "disagree": 0, "too_close_to_tell": 1}, "mean_difference": -5.12, "mean_absolute_difference_as_percent_of_the_mean_size": 3.0, "mean_absolute_difference_in_changes_between_members_as_percent_of_their_mean_size": 19.3}, "ωB97M(2) against ωB97M-V": {"on_each_member's_sign": {"agree": 4, "disagree": 0}, "on_each_pair's_order": {"agree": 5, "disagree": 0, "too_close_to_tell": 1}, "mean_difference": 2.65, "mean_absolute_difference_as_percent_of_the_mean_size": 1.6, "mean_absolute_difference_in_changes_between_members_as_percent_of_their_mean_size": 8.6}, "CCSD(T) against ωB97M-V": {"on_each_member's_sign": {"agree": 4, "disagree": 0}, "on_each_pair's_order": {"agree": 6, "disagree": 0}, "mean_difference": 17.7, "mean_absolute_difference_as_percent_of_the_mean_size": 10.4, "mean_absolute_difference_in_changes_between_members_as_percent_of_their_mean_size": 6.5}}}]}